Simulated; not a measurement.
{"material": "amorphous SiO₂/largely crystalline HfO₂ with an oxide layer of 50% Ba and 50% Te", "family": "dipole layers between amorphous silica and largely crystalline hafnia", "design": {"dopant": "Te", "codopant": "Ba", "share": 50}, "added_cations_1e14_per_cm2": {"Ba": 3.63, "Te": 3.63}, "method": "Learned potentials made this structure. NEP89 quenched the two films, and PET-MAD relaxed them, and then, with every mass set to 25 u, melted the middle of the stack at 5000 K, held it at 3200 K for 4.5 ps, cooled it to 1400 K in 9 ps and then to 100 K, and relaxed it. r²SCAN at 500 eV (PAW, Γ point, dipole correction) then relaxed it for up to 12 steps, towards 0.12 eV/Å. Atoms tagged 0 stayed where the potentials put them, and those tagged 2 moved as one body. The undoped stacks' and crystalline oxides' values were calculated beforehand in the DFT code, with the same PAW files. A threshold shift is the vacuum step of a blank, which is the same stack with a layer of HfO₂, less this stack's.", "check_against_measurements": "This method missed its check: for six elements, differences between mean shifts were 0.32 V off, where 0.25 was allowed and predicting no change gives 0.44. That supports a large change's direction, and not its size. The other quantities are unchecked. No measured shift was compared for Ba. No measured shift was compared for Te.", "limits": "There is no silicon channel, gate metal or fixed charge, and the layer was put at the interface by hand. The potentials have no explicit long-range electrostatics. PET-MAD's energies favour large dipoles more than r²SCAN's do, so it probably exaggerates differences between layers. The slab's free faces can set its gap. The melt's height is fixed by an assumed volume for each oxide, which the added thickness mostly repeats.", "note": "This is one small glass. Its step scatters from glass to glass by 0.6 to 1.2 V, depending on the layer, so only the mean of many is a prediction. A state's shares are as the DFT code divides it among the atoms, and another division would give other shares.", "zero_of_the_shifts": "The blank only adds HfO₂ to HfO₂, which should shift nothing, yet its vacuum step lies 0.26 ± 0.05 V from that of the stack with no layer, for an unknown cause. So the zero of these shifts is unsure by about that much, and those from the blank were mostly more negative than the measured ones.", "threshold_shift_of_all_cells_V": {"mean": -1.042, "standard_error": 0.08, "cells": 127, "mean_from_the_stack_with_no_layer": -0.766}, "r2SCAN": {"vacuum_step_hafnia_less_silica_eV": -2.08, "slab_gap_eV": 2.663, "highest_filled_state_shares": {"O": 0.74, "Si": 0.0, "Hf": 0.03, "Ba": 0.0, "Te": 0.22}, "lowest_empty_state_shares": {"O": 0.4, "Si": 0.0, "Hf": 0.6, "Ba": 0.0, "Te": 0.0}, "threshold_shift_V": 0.79, "largest_force_left_eV_per_angstrom": 0.708, "dopants": {"Ba": {"effective_coordination_number": 6.21, "oxygen_bond_angstrom": 2.731, "share_of_its_oxygens_on_Si": 0.43, "share_of_its_oxygens_on_Hf": 0.52}, "Te": {"effective_coordination_number": 3.2, "oxygen_bond_angstrom": 1.92, "share_of_its_oxygens_on_Si": 0.31, "share_of_its_oxygens_on_Hf": 0.46}}, "Si_O_Si_bridges": 45, "oxygens_on_one_Si": 7, "O_O_bonds": 0}, "structure_from_the_learned_potentials": {"cell_angstrom": [10.5, 10.5, 30.0], "elements": "O Si O Si O O O Si Si Si Si O O O O O O O Si O O O O O O O O Si Si O O O Si Si Si Si O O O O O Si O Si Si O O Si O O O Si Si Si O O Si O O O O O O O O O O Si Si O O Si O O O Hf Hf O O O O Hf Hf O O Hf O O O Hf Hf O Hf O O O O O O Hf Hf Hf O Hf Hf O O O O O O O O O Hf Hf Hf O O O O Hf Hf O O O Hf O O Hf O Hf Hf O Hf O O O O Hf O O O O O Ba O Te O O Ba O Ba O Ba O Te O O O Te Te O O", "tags": "00011100100010000111001100100010110000110000111000011111110011111011111012211122112222122111112111222211121111111112222122222211112121212212222211111111111111111111", "positions_angstrom": [[5.39, 8.342, 5.859], [2.246, 3.444, 5.943], [2.34, 6.485, 7.927], [3.534, 8.973, 10.96], [9.023, 5.152, 10.666], [7.116, 9.419, 14.777], [1.194, 2.421, 5.226], [0.856, 8.887, 6.442], [7.493, 4.004, 10.206], [4.861, 2.137, 6.558], [2.404, 6.354, 6.298], [0.125, 1.775, 7.551], [9.859, 8.977, 10.311], [1.341, 10.381, 6.004], [5.27, 7.155, 8.175], [6.27, 3.005, 6.57], [5.158, 4.375, 8.418], [3.581, 3.398, 10.207], [1.836, 1.154, 11.161], [10.365, 8.524, 15.979], [3.773, 2.955, 5.651], [7.704, 4.504, 8.454], [8.34, 3.282, 14.196], [3.885, 4.623, 12.415], [3.962, 6.274, 5.93], [1.108, 8.76, 8.039], [2.519, 8.057, 10.111], [6.443, 4.4, 7.422], [5.823, 9.786, 6.473], [7.312, 9.922, 5.884], [8.372, 0.274, 10.594], [1.628, 7.661, 5.703], [5.53, 4.632, 12.516], [7.618, 2.673, 12.914], [0.986, 2.712, 8.531], [5.941, 8.342, 9.03], [6.418, 5.698, 6.43], [5.719, 9.681, 8.102], [2.997, 0.021, 10.986], [8.942, 9.44, 12.771], [4.353, 1.982, 8.109], [0.433, 1.247, 6.047], [5.031, 0.62, 6.0], [8.786, 10.09, 6.437], [9.64, 10.154, 11.449], [5.048, 8.661, 10.385], [3.537, 8.491, 12.531], [1.553, 7.498, 8.941], [9.752, 8.802, 6.174], [9.444, 0.815, 5.585], [1.853, 4.984, 5.608], [2.737, 3.844, 11.512], [0.101, 5.104, 10.225], [0.35, 9.953, 15.315], [0.444, 0.509, 11.766], [2.204, 2.418, 12.143], [8.207, 10.313, 13.967], [6.277, 2.791, 9.931], [0.121, 3.906, 9.178], [8.699, 10.322, 8.052], [7.503, 8.321, 9.486], [6.434, 5.032, 11.17], [6.007, 3.145, 13.008], [0.406, 6.583, 9.629], [1.504, 1.723, 9.695], [2.088, 3.343, 7.542], [1.4, 4.768, 11.245], [8.557, 9.595, 9.456], [4.829, 3.052, 9.242], [8.167, 3.019, 11.441], [7.455, 1.054, 13.286], [5.295, 6.881, 6.573], [8.039, 2.461, 17.722], [7.836, 0.58, 24.77], [7.507, 9.33, 22.957], [6.434, 6.007, 15.65], [1.781, 4.08, 19.174], [3.01, 5.53, 20.027], [10.276, 0.584, 24.719], [4.979, 9.336, 22.761], [0.88, 0.616, 21.144], [4.834, 5.91, 20.652], [1.145, 4.08, 23.246], [2.585, 4.078, 24.772], [5.026, 7.584, 24.719], [8.981, 5.83, 24.346], [9.047, 7.87, 20.292], [7.835, 4.08, 24.774], [2.258, 2.33, 22.958], [10.094, 2.17, 20.582], [7.34, 7.368, 19.333], [1.055, 0.502, 16.255], [7.19, 3.997, 18.83], [3.859, 0.369, 20.384], [2.586, 0.579, 24.772], [3.168, 2.87, 19.822], [7.536, 0.137, 17.098], [5.811, 2.321, 18.899], [7.508, 2.331, 22.959], [3.73, 5.829, 24.347], [3.731, 9.328, 24.346], [6.395, 4.081, 23.247], [0.508, 2.547, 18.848], [10.05, 5.993, 20.657], [7.471, 0.967, 19.026], [2.258, 9.33, 22.957], [5.802, 4.102, 20.977], [6.241, 7.514, 21.102], [6.028, 5.689, 13.665], [0.54, 4.109, 20.988], [7.498, 7.763, 17.304], [8.232, 2.725, 20.183], [2.793, 6.886, 17.345], [8.391, 5.496, 19.644], [4.805, 2.192, 20.653], [1.144, 0.58, 23.246], [8.981, 2.33, 24.347], [10.276, 4.085, 24.716], [10.23, 2.337, 22.762], [0.662, 5.907, 18.987], [7.836, 7.58, 24.771], [1.145, 7.58, 23.244], [8.981, 9.33, 24.346], [2.585, 7.578, 24.77], [10.229, 9.339, 22.76], [10.229, 5.838, 22.76], [5.115, 9.434, 20.667], [3.897, 7.91, 20.095], [0.988, 7.509, 21.1], [2.176, 7.343, 19.229], [2.258, 5.828, 22.957], [10.468, 9.384, 20.571], [6.395, 7.58, 23.246], [2.257, 4.099, 17.151], [6.394, 0.579, 23.245], [9.186, 0.291, 19.847], [7.508, 5.829, 22.96], [10.276, 7.585, 24.717], [6.345, 0.654, 21.046], [3.73, 2.329, 24.348], [4.98, 2.335, 22.763], [5.025, 4.084, 24.719], [5.026, 0.581, 24.718], [4.979, 5.838, 22.762], [4.874, 10.303, 16.716], [2.543, 0.696, 18.199], [8.361, 6.66, 14.96], [6.377, 9.223, 16.617], [3.88, 0.514, 14.023], [5.41, 7.744, 15.883], [5.957, 2.254, 15.719], [9.482, 0.272, 14.85], [8.092, 6.898, 12.227], [1.196, 9.078, 19.028], [10.082, 2.825, 15.984], [0.429, 5.637, 15.574], [3.266, 9.335, 14.264], [6.441, 9.323, 19.084], [5.938, 5.893, 18.994], [4.703, 4.935, 16.136], [2.863, 5.522, 16.032], [9.673, 6.763, 16.347], [1.309, 9.54, 14.039], [7.315, 4.792, 16.937]]}, "structure_after_r2SCAN": {"cell_angstrom": [10.5, 10.5, 30.0], "elements": "O Si O Si O O O Si Si Si Si O O O O O O O Si O O O O O O O O Si Si O O O Si Si Si Si O O O O O Si O Si Si O O Si O O O Si Si Si O O Si O O O O O O O O O O Si Si O O Si O O O Hf Hf O O O O Hf Hf O O Hf O O O Hf Hf O Hf O O O O O O Hf Hf Hf O Hf Hf O O O O O O O O O Hf Hf Hf O O O O Hf Hf O O O Hf O O Hf O Hf Hf O Hf O O O O Hf O O O O O Ba O Te O O Ba O Ba O Ba O Te O O O Te Te O O", "tags": "00011100100010000111001100100010110000110000111000011111110011111011111012211122112222122111112111222211121111111112222122222211112121212212222211111111111111111111", "positions_angstrom": [[5.39, 8.342, 5.859], [2.246, 3.444, 5.943], [2.34, 6.485, 7.927], [3.544, 8.964, 10.939], [9.054, 5.178, 10.663], [7.146, 9.44, 14.676], [1.194, 2.421, 5.226], [0.856, 8.887, 6.442], [7.507, 4.004, 10.167], [4.861, 2.137, 6.558], [2.404, 6.354, 6.298], [0.125, 1.775, 7.551], [9.898, 8.97, 10.279], [1.341, 10.381, 6.004], [5.27, 7.155, 8.175], [6.27, 3.005, 6.57], [5.158, 4.375, 8.418], [3.589, 3.427, 10.16], [1.9, 1.154, 11.127], [10.314, 8.571, 16.065], [3.773, 2.955, 5.651], [7.704, 4.504, 8.454], [8.498, 3.281, 14.047], [3.963, 4.619, 12.384], [3.962, 6.274, 5.93], [1.108, 8.76, 8.039], [2.537, 8.044, 10.086], [6.443, 4.4, 7.422], [5.823, 9.786, 6.473], [7.312, 9.922, 5.884], [8.433, 0.28, 10.586], [1.628, 7.661, 5.703], [5.62, 4.65, 12.481], [7.722, 2.67, 12.805], [0.986, 2.712, 8.531], [5.941, 8.342, 9.03], [6.418, 5.698, 6.43], [5.719, 9.681, 8.102], [3.04, 0.017, 10.872], [9.016, 9.446, 12.744], [4.353, 1.982, 8.109], [0.433, 1.247, 6.047], [5.031, 0.62, 6.0], [8.786, 10.09, 6.437], [9.707, 10.146, 11.432], [5.063, 8.644, 10.38], [3.517, 8.478, 12.491], [1.553, 7.498, 8.941], [9.752, 8.802, 6.174], [9.444, 0.815, 5.585], [1.853, 4.984, 5.608], [2.789, 3.882, 11.48], [0.12, 5.11, 10.225], [0.363, 9.901, 15.262], [0.514, 0.502, 11.742], [2.244, 2.452, 12.064], [8.251, 10.329, 13.926], [6.288, 2.775, 9.902], [0.121, 3.906, 9.178], [8.699, 10.322, 8.052], [7.51, 8.341, 9.468], [6.464, 5.036, 11.09], [6.12, 3.156, 12.917], [0.407, 6.583, 9.606], [1.528, 1.719, 9.666], [2.088, 3.343, 7.542], [1.447, 4.805, 11.222], [8.584, 9.597, 9.459], [4.844, 3.047, 9.236], [8.239, 2.994, 11.312], [7.557, 1.066, 13.18], [5.295, 6.881, 6.573], [8.589, 2.538, 17.588], [8.198, 0.663, 24.554], [7.869, 9.413, 22.741], [6.682, 6.161, 15.605], [2.188, 4.184, 18.93], [3.403, 5.63, 19.823], [10.638, 0.668, 24.503], [5.341, 9.419, 22.545], [1.276, 0.694, 20.954], [5.246, 5.99, 20.432], [1.507, 4.163, 23.03], [2.947, 4.162, 24.556], [5.388, 7.667, 24.503], [9.343, 5.913, 24.13], [9.501, 7.936, 20.004], [8.197, 4.163, 24.558], [2.62, 2.413, 22.742], [10.495, 2.254, 20.339], [7.755, 7.429, 19.03], [1.192, 0.447, 16.113], [7.634, 4.06, 18.633], [4.367, 0.424, 19.97], [2.948, 0.662, 24.556], [3.607, 2.973, 19.53], [7.384, 0.398, 16.9], [6.262, 2.43, 18.712], [7.87, 2.414, 22.742], [4.092, 5.912, 24.131], [4.093, 9.411, 24.13], [6.757, 4.164, 23.031], [0.925, 2.657, 18.629], [10.455, 6.09, 20.418], [7.876, 1.01, 18.742], [2.62, 9.413, 22.741], [6.183, 4.17, 20.841], [6.625, 7.551, 20.92], [6.168, 5.696, 13.589], [0.975, 4.191, 20.789], [7.724, 7.422, 17.067], [8.651, 2.806, 20.044], [3.113, 6.996, 17.139], [8.826, 5.558, 19.42], [5.214, 2.266, 20.406], [1.506, 0.663, 23.03], [9.343, 2.413, 24.131], [10.638, 4.168, 24.5], [10.592, 2.42, 22.546], [1.07, 6.005, 18.781], [8.198, 7.663, 24.555], [1.507, 7.663, 23.028], [9.343, 9.413, 24.13], [2.947, 7.661, 24.554], [10.591, 9.422, 22.544], [10.591, 5.922, 22.544], [5.606, 9.496, 20.438], [4.359, 7.996, 19.814], [1.405, 7.605, 20.902], [2.597, 7.441, 19.021], [2.62, 5.912, 22.741], [10.867, 9.475, 20.309], [6.757, 7.663, 23.03], [2.505, 4.259, 16.89], [6.756, 0.662, 23.029], [9.65, 0.394, 19.552], [7.87, 5.912, 22.744], [10.638, 7.668, 24.5], [6.715, 0.767, 20.904], [4.092, 2.412, 24.132], [5.342, 2.419, 22.547], [5.387, 4.167, 24.502], [5.388, 0.664, 24.502], [5.341, 5.922, 22.546], [4.802, 10.603, 16.03], [2.886, 0.818, 17.877], [8.617, 6.593, 14.729], [6.146, 9.354, 16.432], [3.443, 0.646, 13.586], [5.425, 7.709, 15.491], [6.244, 2.472, 15.676], [9.529, 0.279, 14.816], [8.076, 6.964, 12.166], [1.647, 9.191, 18.833], [10.366, 2.857, 15.753], [0.806, 5.878, 15.178], [3.21, 9.455, 14.16], [7.109, 9.408, 19.115], [6.343, 5.9, 18.825], [4.965, 4.996, 16.091], [3.207, 5.667, 15.797], [9.915, 6.688, 16.115], [1.226, 9.342, 13.977], [7.529, 4.686, 16.73]]}, "run_times": ["melt and quench of 2 cells with the learned potential PET-MAD, 64 runs (164 atoms): 2,436 to 5,922 s each on 4 vCPUs (AMD EPYC, Intel Xeon).", "r²SCAN relaxation, 127 runs (164 atoms): 134 to 1,048 s each on 16 vCPUs (AMD EPYC, Intel Xeon).", "HSE06 single point, 4 runs (164 atoms): 400 to 877 s each on 16 vCPUs (AMD EPYC, Intel Xeon)."]}